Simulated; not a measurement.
{"material": "amorphous SiO₂/largely crystalline HfO₂ with an oxide layer of 50% Mg and 50% Zr", "family": "dipole layers between amorphous silica and largely crystalline hafnia", "design": {"dopant": "Zr", "codopant": "Mg", "share": 50}, "added_cations_1e14_per_cm2": {"Mg": 3.63, "Zr": 3.63}, "method": "Learned potentials made this structure. NEP89 quenched the two films, and PET-MAD relaxed them, and then, with every mass set to 25 u, melted the middle of the stack at 5000 K, held it at 3200 K for 4.5 ps, cooled it to 1400 K in 9 ps and then to 100 K, and relaxed it. r²SCAN at 500 eV (PAW, Γ point, dipole correction) then relaxed it for up to 12 steps, towards 0.12 eV/Å. Atoms tagged 0 stayed where the potentials put them, and those tagged 2 moved as one body. The undoped stacks' and crystalline oxides' values were calculated beforehand in the DFT code, with the same PAW files. A threshold shift is the vacuum step of a blank, which is the same stack with a layer of HfO₂, less this stack's.", "check_against_measurements": "This method missed its check: for six elements, differences between mean shifts were 0.32 V off, where 0.25 was allowed and predicting no change gives 0.44. That supports a large change's direction, and not its size. The other quantities are unchecked. No measured shift was compared for Zr.", "limits": "There is no silicon channel, gate metal or fixed charge, and the layer was put at the interface by hand. The potentials have no explicit long-range electrostatics. PET-MAD's energies favour large dipoles more than r²SCAN's do, so it probably exaggerates differences between layers. The slab's free faces can set its gap. The melt's height is fixed by an assumed volume for each oxide, which the added thickness mostly repeats.", "note": "This is one small glass. Its step scatters from glass to glass by 0.6 to 1.2 V, depending on the layer, so only the mean of many is a prediction. A state's shares are as the DFT code divides it among the atoms, and another division would give other shares.", "zero_of_the_shifts": "The blank only adds HfO₂ to HfO₂, which should shift nothing, yet its vacuum step lies 0.26 ± 0.05 V from that of the stack with no layer, for an unknown cause. So the zero of these shifts is unsure by about that much, and those from the blank were mostly more negative than the measured ones. This layer's mean shift is negative from the blank and positive from the stack with no layer, so the calculation doesn't show which way it moves a threshold.", "threshold_shift_of_all_cells_V": {"mean": -0.186, "standard_error": 0.068, "cells": 127, "mean_from_the_stack_with_no_layer": 0.075}, "r2SCAN": {"vacuum_step_hafnia_less_silica_eV": -0.007, "slab_gap_eV": 3.762, "highest_filled_state_shares": {"O": 0.95, "Si": 0.0, "Hf": 0.05, "Zr": 0.0, "Mg": 0.0}, "lowest_empty_state_shares": {"O": 0.51, "Si": 0.06, "Hf": 0.23, "Zr": 0.16, "Mg": 0.03}, "threshold_shift_V": -1.668, "largest_force_left_eV_per_angstrom": 0.112, "dopants": {"Mg": {"effective_coordination_number": 3.91, "oxygen_bond_angstrom": 1.98, "share_of_its_oxygens_on_Si": 0.58, "share_of_its_oxygens_on_Hf": 0.42}, "Zr": {"effective_coordination_number": 4.53, "oxygen_bond_angstrom": 2.032, "share_of_its_oxygens_on_Si": 0.4, "share_of_its_oxygens_on_Hf": 0.65}}, "Si_O_Si_bridges": 40, "oxygens_on_one_Si": 16, "O_O_bonds": 0}, "structure_from_the_learned_potentials": {"cell_angstrom": [10.5, 10.5, 29.0], "elements": "O O O Si O O O Si Si Si O O O O Si O O O O O O O O O O Si Si O O O Si Si O Si O O Si O O O Si Si Si O Si O O Si O O O O O O O O Si O Si O O Si Si O Si O Si Si O Si O O O Hf O O Hf O O Hf O O O Hf O O Hf Hf Hf O O Hf Hf O O O Hf Hf O O O O O O O Hf O Hf Hf Hf O O O O O O O Hf O O Hf O O Hf O Hf O O O Hf Hf O Hf O O O O O O O O Hf Hf O O Zr O O O O O O O O Zr O Mg O Zr O Mg Mg Mg Zr", "tags": "10011101101011011000001010011010111000100000101001110010001011000011011122122111111212222111221121222212211112121222111122112111111121211222212111111111111111111111", "positions_angstrom": [[6.818, 1.112, 11.923], [8.244, 7.063, 5.334], [1.873, 1.411, 7.153], [10.438, 0.986, 12.046], [0.503, 6.275, 12.494], [2.276, 6.351, 10.406], [1.326, 9.439, 7.422], [7.033, 5.387, 11.313], [9.611, 2.664, 9.707], [7.905, 9.722, 8.629], [10.422, 1.187, 13.598], [9.821, 8.393, 6.612], [7.964, 6.397, 12.275], [7.489, 1.869, 15.749], [4.308, 3.884, 6.542], [6.704, 9.927, 14.97], [5.735, 2.978, 10.183], [9.495, 9.501, 8.959], [7.973, 9.884, 5.418], [5.726, 4.216, 5.819], [7.394, 2.097, 5.686], [3.8, 10.243, 7.647], [9.884, 3.85, 14.316], [7.485, 3.846, 7.735], [7.404, 5.658, 9.723], [7.238, 3.66, 6.122], [0.405, 1.994, 6.902], [10.41, 2.299, 11.068], [7.506, 3.849, 11.779], [1.698, 5.361, 7.889], [7.479, 7.639, 13.281], [2.68, 9.256, 8.27], [3.298, 3.651, 10.685], [2.541, 9.813, 11.398], [8.148, 2.01, 9.974], [7.784, 0.582, 7.748], [1.443, 4.853, 6.358], [3.001, 4.612, 5.848], [6.276, 7.19, 14.232], [8.394, 4.509, 5.344], [8.338, 4.94, 8.593], [3.43, 1.327, 7.542], [1.965, 6.646, 8.828], [0.536, 7.417, 8.885], [7.65, 10.236, 11.496], [4.382, 4.26, 8.146], [9.482, 4.251, 9.531], [0.031, 8.687, 8.014], [7.431, 8.528, 7.59], [2.497, 9.656, 9.807], [7.025, 9.038, 12.461], [3.885, 0.049, 11.932], [0.649, 3.451, 6.265], [0.347, 5.81, 5.555], [7.144, 9.777, 10.031], [4.195, 2.248, 6.455], [9.213, 5.822, 5.87], [9.158, 5.789, 7.497], [7.015, 2.505, 11.007], [9.852, 1.128, 6.022], [8.878, 7.826, 14.057], [7.646, 0.271, 15.968], [8.248, 0.815, 6.194], [3.086, 7.684, 8.209], [8.273, 8.459, 6.175], [10.147, 2.132, 8.297], [1.913, 6.821, 11.957], [4.308, 3.334, 9.49], [3.798, 1.894, 9.014], [3.774, 2.514, 14.743], [2.0, 8.458, 12.051], [5.53, 5.657, 11.657], [9.222, 1.174, 21.391], [5.299, 10.011, 22.092], [7.865, 5.229, 15.143], [4.025, 2.868, 23.289], [5.498, 6.332, 21.779], [10.329, 10.412, 19.306], [9.581, 7.976, 20.905], [10.444, 1.73, 18.452], [5.238, 10.032, 19.887], [3.949, 5.149, 18.635], [6.601, 4.533, 17.5], [2.918, 7.894, 23.035], [2.004, 7.285, 17.487], [1.13, 4.544, 21.596], [5.392, 2.798, 21.749], [7.852, 1.132, 22.927], [0.461, 6.541, 21.579], [4.883, 1.372, 14.405], [3.892, 8.885, 14.335], [6.863, 0.708, 19.158], [2.678, 4.547, 22.898], [3.479, 9.849, 23.484], [8.955, 3.961, 21.043], [7.153, 7.017, 20.735], [0.06, 2.742, 21.856], [3.676, 0.4, 19.074], [6.098, 8.28, 22.58], [6.947, 6.119, 23.276], [3.885, 4.452, 21.253], [6.413, 4.517, 21.372], [0.8, 2.741, 19.896], [8.812, 9.653, 22.889], [1.224, 8.489, 22.126], [6.551, 6.28, 16.351], [10.176, 2.109, 16.453], [0.182, 5.907, 17.874], [7.956, 4.098, 19.197], [8.073, 7.753, 22.45], [3.574, 3.246, 13.3], [9.221, 2.801, 23.408], [3.493, 9.266, 17.675], [1.547, 2.877, 23.461], [1.649, 6.303, 23.34], [1.202, 0.886, 21.92], [9.19, 10.273, 15.61], [7.992, 7.869, 19.03], [4.275, 3.418, 15.973], [3.353, 2.537, 19.057], [10.31, 9.982, 21.327], [3.952, 7.922, 21.377], [1.038, 9.232, 15.821], [4.896, 3.251, 17.896], [6.236, 0.188, 23.666], [2.272, 4.242, 19.576], [2.234, 9.711, 19.869], [8.912, 5.996, 19.079], [6.165, 2.889, 19.565], [8.668, 3.447, 15.851], [1.31, 9.224, 18.235], [6.044, 7.205, 18.302], [7.984, 4.445, 22.774], [1.406, 4.366, 17.829], [6.516, 1.07, 21.362], [1.197, 6.16, 19.712], [10.437, 6.394, 15.719], [6.746, 2.884, 23.257], [9.377, 6.178, 22.786], [3.902, 1.072, 21.413], [4.103, 6.16, 23.298], [9.64, 8.316, 15.933], [2.778, 1.268, 23.06], [7.816, 9.604, 19.974], [7.486, 10.276, 17.491], [4.02, 7.113, 18.124], [7.947, 7.584, 16.774], [10.044, 8.105, 17.97], [9.241, 10.432, 11.642], [1.499, 0.653, 17.535], [5.209, 1.232, 17.863], [3.071, 6.26, 12.937], [4.486, 6.78, 16.163], [9.305, 4.209, 17.587], [9.709, 5.712, 13.932], [2.417, 1.67, 15.002], [3.944, 4.75, 12.133], [1.491, 0.546, 11.695], [5.208, 10.153, 13.698], [8.465, 2.113, 18.831], [4.367, 7.0, 14.129], [3.028, 2.019, 11.854], [2.872, 8.536, 15.929], [0.725, 0.794, 15.427]]}, "structure_after_r2SCAN": {"cell_angstrom": [10.5, 10.5, 29.0], "elements": "O O O Si O O O Si Si Si O O O O Si O O O O O O O O O O Si Si O O O Si Si O Si O O Si O O O Si Si Si O Si O O Si O O O O O O O O Si O Si O O Si Si O Si O Si Si O Si O O O Hf O O Hf O O Hf O O O Hf O O Hf Hf Hf O O Hf Hf O O O Hf Hf O O O O O O O Hf O Hf Hf Hf O O O O O O O Hf O O Hf O O Hf O Hf O O O Hf Hf O Hf O O O O O O O O Hf Hf O O Zr O O O O O O O O Zr O Mg O Zr O Mg Mg Mg Zr", "tags": "10011101101011011000001010011010111000100000101001110010001011000011011122122111111212222111221121222212211112121222111122112111111121211222212111111111111111111111", "positions_angstrom": [[6.806, 1.238, 11.917], [8.244, 7.063, 5.334], [1.873, 1.411, 7.153], [10.414, 1.104, 12.035], [0.449, 6.457, 12.457], [2.275, 6.397, 10.419], [1.326, 9.439, 7.422], [6.996, 5.518, 11.272], [9.61, 2.71, 9.686], [7.905, 9.722, 8.629], [10.353, 1.46, 13.55], [9.821, 8.393, 6.612], [7.865, 6.571, 12.247], [7.367, 2.234, 15.751], [4.308, 3.884, 6.542], [6.621, 10.262, 14.977], [5.71, 3.04, 10.181], [9.495, 9.501, 8.959], [7.973, 9.884, 5.418], [5.726, 4.216, 5.819], [7.394, 2.097, 5.686], [3.8, 10.243, 7.647], [9.738, 4.144, 14.388], [7.485, 3.846, 7.735], [7.436, 5.722, 9.691], [7.238, 3.66, 6.122], [0.405, 1.994, 6.902], [10.438, 2.376, 11.016], [7.471, 3.987, 11.76], [1.698, 5.361, 7.889], [7.396, 7.818, 13.246], [2.68, 9.256, 8.27], [3.247, 3.707, 10.641], [2.531, 9.949, 11.368], [8.13, 2.113, 9.975], [7.784, 0.582, 7.748], [1.443, 4.853, 6.358], [3.001, 4.612, 5.848], [6.159, 7.441, 14.186], [8.394, 4.509, 5.344], [8.338, 4.94, 8.593], [3.43, 1.327, 7.542], [1.965, 6.646, 8.828], [0.536, 7.417, 8.885], [7.63, 10.364, 11.479], [4.382, 4.26, 8.146], [9.511, 4.292, 9.505], [0.031, 8.687, 8.014], [7.431, 8.528, 7.59], [2.463, 9.733, 9.78], [6.945, 9.22, 12.448], [3.868, 0.22, 11.86], [0.649, 3.451, 6.265], [0.347, 5.81, 5.555], [7.142, 9.854, 10.022], [4.195, 2.248, 6.455], [9.213, 5.822, 5.87], [9.158, 5.789, 7.497], [7.0, 2.629, 11.01], [9.852, 1.128, 6.022], [8.798, 8.093, 13.988], [7.54, 0.64, 15.978], [8.248, 0.815, 6.194], [3.086, 7.684, 8.209], [8.273, 8.459, 6.175], [10.147, 2.132, 8.297], [1.872, 6.966, 11.946], [4.28, 3.342, 9.492], [3.798, 1.894, 9.014], [3.717, 2.828, 14.691], [1.978, 8.594, 12.005], [5.475, 5.778, 11.501], [9.174, 1.72, 21.343], [5.25, 10.557, 22.044], [7.843, 5.658, 15.161], [3.977, 3.414, 23.241], [5.45, 6.878, 21.731], [10.216, 10.912, 19.249], [9.54, 8.512, 20.826], [10.334, 2.242, 18.426], [5.151, 10.541, 19.864], [3.904, 5.64, 18.587], [6.579, 4.928, 17.399], [2.87, 8.44, 22.988], [1.954, 7.787, 17.462], [1.082, 5.09, 21.548], [5.344, 3.344, 21.701], [7.804, 1.678, 22.879], [0.412, 7.087, 21.531], [4.808, 1.678, 14.284], [3.818, 9.198, 14.278], [6.787, 1.189, 19.146], [2.63, 5.093, 22.85], [3.431, 10.395, 23.436], [8.905, 4.499, 20.988], [7.11, 7.543, 20.687], [0.012, 3.289, 21.808], [3.589, 0.907, 19.066], [6.049, 8.826, 22.533], [6.898, 6.665, 23.228], [3.836, 4.998, 21.205], [6.364, 5.063, 21.324], [0.729, 3.264, 19.842], [8.764, 10.199, 22.841], [1.176, 9.035, 22.078], [6.491, 6.736, 16.338], [10.016, 2.512, 16.434], [0.119, 6.38, 17.838], [7.868, 4.6, 19.199], [8.025, 8.299, 22.402], [3.482, 3.537, 13.249], [9.173, 3.348, 23.361], [3.408, 9.782, 17.658], [1.499, 3.423, 23.413], [1.6, 6.849, 23.292], [1.154, 1.432, 21.873], [9.083, 10.663, 15.597], [7.926, 8.404, 18.981], [4.217, 3.752, 15.905], [3.266, 3.037, 19.004], [10.261, 10.528, 21.28], [3.904, 8.468, 21.33], [0.964, 9.68, 15.755], [4.82, 3.721, 17.851], [6.188, 0.735, 23.619], [2.213, 4.75, 19.531], [2.117, 10.237, 19.839], [8.779, 6.5, 18.961], [6.065, 3.422, 19.535], [8.497, 3.852, 15.951], [1.214, 9.724, 18.203], [5.99, 7.666, 18.252], [7.936, 4.991, 22.726], [1.385, 4.881, 17.772], [6.467, 1.616, 21.314], [1.113, 6.668, 19.657], [10.426, 6.799, 15.697], [6.698, 3.43, 23.209], [9.328, 6.724, 22.738], [3.854, 1.618, 21.365], [4.055, 6.706, 23.25], [9.585, 8.716, 15.843], [2.729, 1.814, 23.012], [7.714, 10.104, 20.012], [7.376, 10.657, 17.509], [3.948, 7.604, 18.11], [7.881, 8.055, 16.673], [9.965, 8.582, 17.886], [9.222, 10.54, 11.638], [1.385, 1.146, 17.495], [5.141, 1.717, 17.849], [3.047, 6.45, 12.921], [4.425, 7.214, 16.17], [9.303, 4.605, 17.644], [9.68, 5.996, 13.981], [2.36, 1.978, 14.948], [3.859, 4.96, 12.011], [1.459, 0.635, 11.724], [5.178, 10.428, 13.655], [8.345, 2.594, 18.795], [4.225, 7.286, 14.176], [2.958, 2.175, 11.935], [2.813, 9.046, 15.908], [0.612, 1.223, 15.425]]}, "run_times": ["melt and quench of 2 cells with the learned potential PET-MAD, 64 runs (164 atoms): 2,145 to 4,724 s each on 4 vCPUs (AMD EPYC, Intel Xeon).", "r²SCAN relaxation, 127 runs (164 atoms): 98 to 1,416 s each on 16 vCPUs (AMD EPYC, Intel Xeon).", "HSE06 single point, 4 runs (164 atoms): 370 to 740 s each on 16 vCPUs (AMD EPYC, Intel Xeon)."]}